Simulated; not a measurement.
{"formula": "ZnVO3", "space_group": "P-1", "property": "band gap", "method": {"name": "HSE06, without phonons or spin–orbit coupling", "program": "dft", "known_error": "In our tests on seven magnetic oxides of Ti or V, HSE06's gap was 0.9 to 2.2 eV wider than the measured one."}, "notes": ["The least direct gap is taken within one spin.", "HSE06's band edges were sought on its k-mesh, at points where the ground state's bands lie at or near their edges, and where its own levels pointed to a narrower gap. So a place that symmetry doesn't fix is usually taken from those bands, and is only rough.", "Excitations within a partly filled d shell can absorb light far below this gap.", "Coordinates of k are in the reciprocal axes of the conventional cell.", "The remaining notes are on the crystal's structure and ground state.", "r²SCAN+U can choose the wrong magnetic order, or give one to a crystal that really has none.", "A U can give moments to a compound with one d electron that really has none, as it does the metal SrVO₃, and VO₂, whose ions really pair."], "caution": "The crystal's structure or ground state is in some doubt; see the notes after the results.", "structure": {"cell": {"a": 5.367, "b": 5.481, "c": 5.736, "alpha": 66.36, "beta": 65.74, "gamma": 68.37}, "sites": [["Zn", "2i", 0.0652, 0.4159, 0.2486], ["V", "2i", 0.2453, 0.9093, 0.1002], ["O", "2i", 0.0494, 0.7724, 0.956], ["O", "2i", 0.1964, 0.6537, 0.3959], ["O", "2i", 0.4051, 0.1369, 0.1559]], "relaxed_in": "r²SCAN+U (U = 1 eV on V)", "starting_structure": "a calculated one from the Alexandria database"}, "values": {"band_gap_eV": 3.03, "gap_type": "indirect", "valence_top_at": "zone-boundary point k = (0.5, 0.5, 0)", "conduction_bottom_at": "near k = (0.31, 0.25, 0.2)", "least_direct_gap_eV": 3.12, "least_direct_gap_at": "near k = (0.42, 0.43, 0.37)", "sizes_of_the_largest_moments_within_atomic_spheres_μB": {"V": 0.74}}, "ground_state": {"method": "r²SCAN+U", "program": "dft", "energy_above_hull_meV_per_atom": 104, "band_gap_eV": 1.43, "magnetic_order": "ferromagnetic", "kind_of_order_is_decided_in_this_method": false}, "notes_on_the_results": {"notes": ["Both edges belong to the majority spin.", "The remaining notes are on the crystal's structure and ground state.", "Another structure of this formula, one built by analogy with a form of MgVO₃, in space group Cmcm, lies 99 meV per atom below the crystal.", "The magnetic order is undecided, since the lowest states are too close to rank with confidence.", "The gap depends on the order: in r²SCAN+U and on the same k-points, another state, with opposed spins and no net moment, has a gap that is 0.26 eV wider."]}, "run_times": {"this_property": ["HSE06 single point with band energies (10 atoms, 60 k-points, bands at 9 k-points, spin-polarised): 31 s on 16 vCPUs (AMD EPYC)."]}}